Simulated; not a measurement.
{"formula": "Ni2PtCu", "space_group": "I4/mmm", "property": "orbital make-up of the electronic states", "method": {"name": "r²SCAN, with Löwdin's projections of the states", "program": "our DFT code", "known_error": "In our tests on 61 crystals, our DFT code and VASP agreed within 0.05 eV on a centre and 1 point on a share nine times in ten, but another choice of orbitals often changes a share by 10 to 60% of itself, and typically moves a centre by 0.1 eV, or by 0.3 for an early metal's d and 0.7 for a metal's p."}, "notes": ["Our DFT code projects the states on free atoms' orbitals, made orthogonal by Löwdin's method, and our own script averages over energy, so counts and shares are approximate.", "A shell's centre is the mean energy of the middle 80% of its filled states, over all its element's atoms, and its marks are the means around their 10% and 90% points. Its count includes its share of the bonds, so a formally empty shell has one too.", "Energies are from the Fermi level, and states are counted down to −12 eV. A shell may have gaps between its marks, so its centre is a mean and needn't be a level. Weight in a distant band can pull a mark far out, and the centre too.", "Densities of states are of both spins, and are converged to about 5%, except beside narrow peaks and in dips. Those at the Fermi level are averaged over about 0.1 eV, so beside a steep edge they take in its tail.", "The rest of the states lies in shells that aren't named, such as most elements' outer s, or in no orbital, as between the atoms. Most metals' empty p shells aren't projected on, so their neighbours' counts and shares take in part of that weight.", "These states are calculated without spin–orbit coupling, which would split Pt 5d.", "The remaining notes are on the crystal's structure and ground state.", "r²SCAN can give a metal moments that are too large, or that the real one lacks, and can choose the wrong order."], "values": {"filled_shells": {"Ni 3d": {"electrons_per_atom": 8.8, "centre_eV": -1.92, "lower_mark_eV": -4.2, "upper_mark_eV": -0.6}, "Pt 5d": {"electrons_per_atom": 9.1, "centre_eV": -3.82, "lower_mark_eV": -5.7, "upper_mark_eV": -0.9}, "Cu 3d": {"electrons_per_atom": 9.7, "centre_eV": -2.83, "lower_mark_eV": -4.7, "upper_mark_eV": -1.3}}, "states_at_the_fermi_level_per_eV_per_atom": 0.79, "mean_states_per_eV_per_atom_in_ranges_from_the_fermi_level": {"−1.5 to 0 eV": 1.74, "−0.3 to 0 eV": 0.9, "0 to 0.3 eV": 0.79, "0 to 1.5 eV": 0.52}, "shares_at_the_fermi_level_percent": {"Ni 3d": 66, "Pt 5d": 16, "Cu 3d": 7, "the rest": 11}, "states_at_the_fermi_level_per_eV_per_atom_of_its_element": {"Ni 3d": 1.04, "Pt 5d": 0.5, "Cu 3d": 0.23}}, "structure": {"cell": {"a": 3.651, "c": 7.237}, "sites": [["Ni", "4d", 0, 0.5, 0.25], ["Pt", "2a", 0, 0, 0], ["Cu", "2b", 0, 0, 0.5]], "relaxed_in": "r²SCAN", "starting_structure": "a calculated one from the Alexandria database"}, "ground_state": {"method": "r²SCAN", "program": "our DFT code", "energy_above_hull_meV_per_atom": 44, "magnetic_order": "ferromagnetic"}, "notes_on_the_results": {"notes": ["Within 1.5 eV of the Fermi level the density of states, per eV and atom and averaged over about 0.1 eV, is highest (2.46) at −0.80 eV. Within 1.5 eV of the Fermi level it is lowest (0.28) at +1.45 eV."]}, "run_times": {"this_property": ["Our DFT code, r²SCAN single point with density of states (4 atoms, 11×11×11 k-mesh, 20×20×20 k-mesh for the density of states, spin-polarised): 28 s on 16 vCPUs (AMD EPYC)."]}}